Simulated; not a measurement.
{"formula": "Y3Fe5O12", "space_group": "Ia-3d", "property": "sound speeds, the Debye temperature, and rough estimates of the thermal conductivity", "method": {"name": "Christoffel's equation for sound, starting from the crystal as relaxed in r²SCAN", "program": "VASP 6.6.1", "run_in": "r²SCAN", "by_quantity": ["Debye temperature, longitudinal speed of sound, transverse speed of sound: r²SCAN, from the elastic constants"], "in_general": "The elastic constants, from strained cells in the ground state's own method, give the speeds and the Debye temperature. Cahill's model gives the conductivity of a glass, and Slack's formula a rough one for the crystal, with no scattering calculated and the anharmonicity guessed from Poisson's ratio. In our test on 51 measured crystals, with r²SCAN's elastic constants, Slack's was typically off by a factor of 2.6, either way. The ground state's own program gives the stresses. Our own scripts fit the elastic constants to them, and apply the published formulas."}, "structure": {"cell": {"a": 12.414}, "sites": [["Y", "24c", 0.125, 0, 0.25], ["Fe", "16a", 0, 0, 0], ["Fe", "24d", 0.375, 0, 0.25], ["O", "96h", 0.0266, 0.0578, 0.6511]], "relaxed_in": "r²SCAN", "starting_structure": "a measured one from the Crystallography Open Database"}, "values": {"longitudinal_sound_speed_of_a_polycrystal_in_km/s": 7.2, "shear_sound_speed_of_a_polycrystal_in_km/s": 3.82, "Debye_mean_of_the_sound_speeds_in_km/s": 4.27, "highest_sound_speed_in_any_direction_in_km/s": 7.21, "lowest_sound_speed_in_any_direction_in_km/s": 3.81, "acoustic_impedance_of_a_polycrystal_in_MRayl": 37.4, "Debye_temperature_from_the_elastic_constants_in_K": 559, "least_lattice_thermal_conductivity_at_300_K_by_Cahill's_model_in_W/(m_K)": 1.27, "lattice_thermal_conductivity_at_300_K_by_Slack's_formula_in_W/(m_K)": 2.5}, "notes_on_the_results": {"notes": ["Sound, from the elastic constants by VASP's r²SCAN: in a polycrystal 7.20 km/s lengthwise and 3.82 in shear, from a bulk modulus of 168 GPa, a shear modulus of 76.0 GPa and a density of 5.20 g/cm³. Its acoustic impedance is 37.4 MRayl.", "The three waves' speeds in km/s are 7.21, 3.81 and 3.81 along a. Over all directions they range from 3.81 to 7.21.", "Debye temperature: 559 K, from a mean speed of 4.27 km/s, which is over the single crystal's directions and weights the slowest waves most.", "Cahill's model gives 1.27 W/(m K) at 300 K for the conductivity that its lattice would have as a glass, which is roughly the least that it could have.", "Slack's formula gives 2.5 W/(m K) at 300 K, for 80 atoms in the primitive cell and a Grüneisen parameter of 1.80, which is only guessed from Poisson's ratio, 0.30. No scattering of phonons was calculated."]}, "run_times": {"this_calculation": ["VASP, r²SCAN single point (80 atoms, 3×3×3 k-mesh, spin-polarised): 1.9 h on 16 vCPUs (AMD EPYC).", "The learned potential PET-OMat, finite-difference Hessian to precondition DFT's relaxation, 3 runs (80 atoms): 9 to 15 s each on 4 vCPUs (Intel Xeon), summing to 39 s.", "VASP, r²SCAN relaxation in a fixed cell for the elastic constants, 3 runs (80 atoms, 3×3×3 k-mesh, spin-polarised): from 4.0 h (2 steps) to 4.6 h (4 steps) on 32 vCPUs, summing to 13 h.", "Together these used 450 vCPU-hours."]}}